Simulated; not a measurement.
{"film": "Ti5Si3", "face": "Ti₅Si₃(0001)", "precursor": "TiCl4", "co_reactants": ["SiH4", "H2"], "about": "A calculated cycle of thermal atomic layer deposition (ALD), in growth on one face of the film itself, so it says nothing of nucleation on another material. Its values are calculated, and use a measurement only where they say so. The precursor and the process may never have been tried, and volatility wasn't calculated. * marks an adsorbed species, (g) a gas and (s) a solid. Formulas show which atoms are joined, and no multiple bonds.", "caveat": "In rev-vdW-DF2's tests of this slab with Cl, CO and an adatom, a finer k-mesh than the energies' moved an energy of adsorption by up to 0.005 eV (0.2%), and more held layers by 0.08 eV (3.8%), where the percentages are of those energies' mean size. The moments lie in the slab's held underside, and the calculated crystal has none. They vary by a few μB a cell with the method and the k-mesh, at little cost in energy. r²SCAN+rVV10 would make the clean slab a stronger magnet, and 10 meV an atom lower than without spin, but that state isn't used.", "series": ["Thermal ALD on Ti₅Si₃(0001) with SiH4 and then H2, in which the metal's precursor changes", "Thermal ALD on Ti₅Si₃(0001) from TiCl4, in which the co-reactant changes", "Thermal ALD from TiCl4 and SiH4 and then H2, in which the film or its face changes"], "conditions": "TiCl4 at 10 Pa for 2 s, then SiH4 at 100 Pa for 10 s, then H2 at 100 Pa for 10 s, each followed by 5 s in vacuum.", "method": {"slab": "The slab was cut from the crystal at rev-vdW-DF2's lattice (a = 7.444, c = 5.105 Å), and is 7.7 Å thick, with its lowest 53% of atoms held and Si and Ti outermost. In rev-vdW-DF2 it had the lowest surface energy of 13 endings of 3 low-index faces that aren't polar, each in its smallest cell, at chemical potentials midway between those of the film's equilibria with its two neighbouring solids. It's a magnet in rev-vdW-DF2, with up to 0.3 μB on an atom, and the learned potentials that proposed its structures take no spin.", "dft": "Plane-wave PAW DFT in our DFT code. Each adsorbed fragment and each step was calculated alone on a slab about 11 to 14 Å wide. Learned potentials proposed poses and paths, and rev-vdW-DF2 gave the structures and the adsorbates' harmonic vibrations. r²SCAN+rVV10, optB88-vdW and RPBE are single points on those. optB88-vdW is close kin to rev-vdW-DF2, so their agreement shows little. RPBE has no dispersion, and can leave a molecule unbound on those structures, which acts as a false barrier to its landing, so its kinetics means little for bulky precursors. r²SCAN+rVV10 would make this slab a magnet, so for states with a moment it ran without spin, and rev-vdW-DF2's change with spin was added. ", "network": "The steps were listed by rule: the loss of each ligand, the scissions of small fragments, chosen transfers of H and of ligands, and the ways to volatile products. A step outside that list may be faster. A metal complex or silane that any of our cycles doses is taken only in the pose in which it lands, even where a step makes it on the face. Some have a form that is lower by 0.2 to about 2 eV, so such a step can be far too slow.", "rates": "Harmonic transition-state theory, on the adsorbates' own modes less a saddle's lowest, with those under 50 cm⁻¹ raised to that, and ideal gases with their full entropy. There's no tunnelling, and equivalent paths count once. Diffusion and a molecule's landing in its adsorbed state are assumed to have no barrier. An atom joins or leaves a solid, with no barrier, as a bare adatom. On a flat face a lone one usually lies well above the solid, so the last ligand may leave more easily at a real step or island. A metal atom can also do so with one of the face's O, as at a kink, and in a further run with one halogen. Either can give etching, which may or may not be real. Where DFT's layers of a compound film's own elements, or of Al or Zn, gather into islands, atoms also pass straight between those and the solids, which can speed etching as well as growth, though a step's values are a lone adatom's. Other atoms first have to leave theirs.", "simulation": "Our own mean-field rate equations, with 15 sites a nm² and nothing fitted to measurements, ran from the clean face for up to 100 cycles. Residues can go on building up for thousands, so even a growth that isn't marked as still changing may later fall, or stop. By-products never return, one with a metal, Si or B but no C or H leaves no faster than its vapour pressure in that functional allows (where it isn't also a reactant, and the calculated solids and 100 Pa of O2 can make it up; RPBE's is often many powers of ten above the others', and can give false etching), and the face keeps its structure. In a cycle, residues stay on top and block the face, and a solid that their chemical potentials favour is only noted. The precursor was also run by itself, on the steps that all its cycles on this face share, and once more with its metal's carbides, nitrides, oxides and phosphides free to grow and one atomic layer of the film within reach. Any carbon of its own can also become graphite, with no barrier, in a third such run, and in no other. In those three its own O, and its N except on a nitride, are crowded as its other fragments are. No other solid has a surface of its own, so the model can miss the growth of an oxide that ends a real window. The cycles ended sooner only where they repeated exactly, or were very slow to integrate. Any others are marked as still changing if their deposit varied by over 5% plus 0.005 atoms a nm² in the last 30, unless they swing. A swing's mean can depend on the time steps. The metal and each calculated compound of the film's two elements can grow, with no barrier to nucleation or to mixing, though a bare metal atom reaches a compound only through its pure solid, and one atomic layer of the earlier film can react in each cycle, or in the whole of a reactant's run by itself. Many windows rest on that depth. Si or B that nothing takes up stays adsorbed, so its dose limits itself by assumption. Bare foreign adatoms that are under 1e-20 a site name no solid, unless the face also holds islands of them, or bare carbon chains.", "crowding": "A fragment's binding weakens as in DFT's layers of it, or of one with the same two or more atoms other than H, and steeply beyond the densest, which a small cell can make too sharp for a large ligand. Any other, and NH3, is raised by the layer's spreading pressure times its van der Waals footprint, and if it's volatile by at most its binding. Any attraction in DFT's layers is left out, unless single atoms gather into islands. A gas with a calculated vapour pressure counts as volatile above 1e-4 Pa, a sharp switch that can itself start or stop the growth. Only this cycle's own layers lend their curves, so another cycle on this face may crowd the same fragment differently. A molecule that may lie on top of the layer takes almost no room, so one that evaporates slowly can pile up past a layer. A metal complex's saddle is raised as its reactants are, and any other by the mean of its two sides. There are no hydrogen bonds between unlike species, so NH3 and H2O are hindered too much. In 5678 of our rev-vdW-DF2 calculations of a fragment or a saddle in a layer of another, made after this rule was chosen, the mean rise was 0.52 eV, and 0.80 eV by this rule, whose mean error was 0.50 eV (77% of the rises' mean size). 40% of those layers were of O, CO, Cl or F, and 75% on pure metals. A full layer can jam, since a step's products need their whole size in it, which can give a false lack of growth. Growth can be very sensitive to those sizes: making one residue 7% smaller cut one cycle's a hundredfold, and giving fragments that differ only in H their own sizes, in place of one, moved some onsets by over 200 K, in several functionals alike. The model also assumes that H crowds only H, that bare metal atoms crowd only each other, that a co-reactant's own O, N, halogen, Si, B, Al or Zn species crowd only each other (but for O beside a halide or oxide precursor), and that all the rest crowd each other. In DFT's layers those groups do crowd each other. The assumption stands in for a real layer's defects and for reactions on top of it, so the groups' amounts can add up to more than a real face holds. One further run has a single group."}, "checks_against_measurements": ["This model missed our pass mark against published processes (70% of each outcome right, and temperatures within 50 K, better than guessing their median and 75% in order). So did an earlier version, whose cases guided its changes. It ran at its own doses, on flat faces, and is fitted to no case, but wasn't built blind to any. Growth counted, self-limited or not, at any temperature that the paper tried, unless one foreign solid stayed favoured. The figures are rev-vdW-DF2's. Its new cases are too few for a pass. Of 6 processes that grew the metal, it grew it in 3, but all of those are just old cases with one more dose. In 6 that grew an oxide or a nitride, it grew no metal, but nothing else either. For 7 precursors, its temperatures of decomposition were a mean 219 K from the published ones (42% of the absolute temperature; +162 K with its sign), or 120 K (23%; +40 K) if their carbon can become graphite, against 85 K for guessing their median. Many of the published ones are only upper bounds, and one is disputed. On the old cases, which are no test of the changes, it grew the metal in 19 of the 24 that did (RPBE in 4, and rev-vdW-DF2 in 2 if every adsorbate crowds every other), and wrongly in 3 of the 11 that didn't. It was off by 78 K (16%; +58 K) in 18 lowest reported temperatures of growth, against 47 K for guessing, and by 267 K (50%; +255 K) in 8 of decomposition, or 126 K (24%; +37 K) with graphite, against 86 K. Temperatures outside 50 to 650 °C count as those ends, and without graphite 9 of the 15 precursors didn't decompose below 650 °C. Most of the processes that grew the metal burn the ligands of Ru, Rh or Ir, and none confirms the model's growth from a chloride, or of a silicide or an aluminide.", "The model also missed our pass mark on published processes for Co, Cu, Ni, Pt, W and four nitrides, with no silicide or aluminide among them. They were listed beforehand, but the model was then changed after runs on closely related cycles, and a few weren't calculated. In rev-vdW-DF2 it grew the metal in 13 of 15 that did (7 if every adsorbate crowds every other, and 4 in RPBE), though two of those were only a Cu precursor's own decomposition. The count stayed at 13 until more of nitrogen's steps were added, which made it 14, but that came after these results had been seen, so the gain is no test. It grew the metal in just 2 of 12 more that had been set aside as poorer tests. It grew a conducting nitride in 2 of 10 that did, and only from 450 °C. Of 28 that gave an oxide, another nitride or nothing, it wrongly grew the conductor in 11 (4 with that crowding), and nothing in 14. With O₂ or O₃ as the only co-reactant, all 12 processes of Co, Cu, Ni and W really gave oxides, but it gave the metal in 7. It was off by a mean 122 K (23% of the absolute temperature; +89 K with its sign) in 11 lowest reported temperatures of growth, most of all on the nitrides, against 79 K for guessing their median. In 11 temperatures of decomposition, many only bounds and none on Cu or Ni, it was off by 264 K (51%; +264 K), or 135 K (26%; +84 K) with graphite, against 66 K. Those figures count as 650 °C the 2 that didn't grow below that, and the 7 that didn't decompose (1 with graphite).", "Against the tabulated enthalpies of 26 whole reactions of 12 precursors (halides, carbonyls and RuO₄), for each molecule of precursor, the mean absolute error was 1.57 eV (47% of the mean size) in rev-vdW-DF2, 1.59 (47%) in r²SCAN+rVV10, 1.94 (57%) in optB88-vdW and 1.76 (52%) in RPBE. Every one was too far uphill in every method, so the methods' spread doesn't show this error. VASP repeated three of them in all but RPBE, and was a further 0.05 to 0.36 eV uphill (2% to 13% of the error). In rev-vdW-DF2, 93 differences between them of over 0.3 eV (5.1 on average) were 15% off, and 95% had the right sign. So rev-vdW-DF2 missed our pass mark (0.5 eV and 15%). For 3 that burn two precursors' ligands, the mean absolute error was 5.53 eV (8.9% of the mean size) in rev-vdW-DF2, 4.46 (7.1%) in r²SCAN+rVV10, 5.67 (9.1%) in optB88-vdW and 4.88 (7.8%) in RPBE. So rev-vdW-DF2 missed our pass mark (the same).", "Against 15 barriers of small molecules on Ru, Rh, Ir and NiAl, derived from measurements (three are those of functionals that match molecular beams, one of them RPBE), the mean absolute error was 0.41 eV (46% of the mean size) in rev-vdW-DF2, 0.50 (55%) in r²SCAN+rVV10, 0.35 (39%) in optB88-vdW and 0.16 (18%) in RPBE. On average rev-vdW-DF2 put the 7 from the gas 0.56 eV (77%) too low, the 5 splittings on the surface 0.29 eV (31%) too low and the 3 recombinations 0.28 eV (22%) too high. In rev-vdW-DF2, 29 differences between them of over 0.2 eV (0.87 on average) were 58% off, and 86% had the right sign. So rev-vdW-DF2 missed our pass mark (0.2 eV and 25%, with differences under 50% off and 85% right in sign). RPBE met it. Trends between faces are barely tested. No measured case had a halogen, a precursor or a large ligand, or was on Mo or a silicide.", "Against 9 binding energies of H, O and small molecules on Ru, Rh and Ir, derived from measurements, the mean absolute error was 0.33 eV (29% of the mean size) in rev-vdW-DF2, 0.49 (43%) in r²SCAN+rVV10, 0.33 (29%) in optB88-vdW and 0.29 (25%) in RPBE. In rev-vdW-DF2, all of them were too strong. RPBE's error is mostly that of NH₃ and two alkanes, which it binds too weakly or not at all. In rev-vdW-DF2, 7 differences between them of over 0.2 eV (0.61 on average) were 25% off, and 100% had the right sign. So rev-vdW-DF2 missed our pass mark (0.2 eV and 25%, with differences under 50% off and 85% right in sign). Trends between faces are barely tested. No measured case had a halogen, a precursor or a large ligand, or was on Mo or a compound."], "this_network": {"fragments": 25, "steps": {"with a saddle": 25, "with no saddle on their lowest proposed path": 3, "with an estimated top": 6, "dropped, since a fragment of theirs falls apart by itself": 1}, "layers": 7}, "how_steps_are_given": "All are for the bare face, and count from reactants that lie apart, so crowding changes them. A rate is the constant times each reactant's coverage, and a landing's is for one site at its dose's pressure. The bonds and the prefactor are rev-vdW-DF2's, and the prefactor goes with the electronic barrier at 300 °C. The lists of fastest steps rank only scissions, chosen transfers and desorption, and not additions or most other reverse steps, which may be faster.", "cycle": {"simulation": "rev-vdW-DF2's at 325 °C", "outcome": "self-limited growth, off the film's composition", "its last cycle's balance for each Ti atom, to two figures, without traces but with side reactions, which an endless supply of gas can make huge": "1.1 TiCl4(g) + 5.1 SiH4(g) → TiSi2(s) + 0.049 TiCl3(g) + 0.17 SiH2Cl2(g) + 0.74 SiCl2(g) + 2.2 SiH3Cl(g) + 6.8 H2(g)", "doubt": "For its gases to leave at 325 °C, the model's crowding has to weaken their binding: SiCl2's by at least 1.3 eV. On a real face they may stay, or react in another way.", "route": "One closed route along that cycle's net flows, for one unit of TiSi2. Others run beside it, so its net reaction needn't be the balance. On balance this route takes up no H2.", "net": {"reaction": "TiCl4(g) + 11/2 SiH4(g) → TiSi2(s) + 1/2 SiCl2(g) + 3 SiH3Cl(g) + 13/2 H2(g)", "electronic energy, and free energy at 200, 300 and 400 °C with each gas at 1 bar, in eV": {"rev-vdW-DF2": [0.35, -1.67, -2.05, -2.45], "r²SCAN+rVV10": [0.68, -1.34, -1.72, -2.12], "optB88-vdW": [0.89, -1.14, -1.52, -1.92], "RPBE": [1.01, -1.01, -1.39, -1.79]}, "agreement": "The functionals agree on the sign at 300 °C, where they differ by up to 0.66 eV, or 40% of its mean size.", "by_other_methods": {"about": "Enthalpy at 298 K, partly from measurement. The gases and the solid's free atoms are in each method, in Gaussians, with rev-vdW-DF2's vibrations. It has no spin–orbit coupling, whose lowering of a heavy atom would put deposition further downhill. No rate or simulation uses it. Against the tabulated enthalpies of 12 reductions of gaseous halides and oxides by H₂, the mean absolute error was 0.46 eV (20% of the mean size) in ωB97M-V, 0.55 (23%) in ωB97M(2) and 0.35 (15%) in CCSD(T). So ωB97M-V missed our pass mark (0.5 eV and 15%). On the 26 reactions by which the slabs' methods were checked, the mean absolute error was 0.72 eV (21% of the mean size) in ωB97M-V, 0.85 (25%) in ωB97M(2) and 0.32 (9.4%) in CCSD(T). On the 3 that burn ligands, the mean absolute error was 1.68 eV (2.7% of the mean size) in ωB97M-V, 1.68 (2.7%) in ωB97M(2) and 0.32 (2.1%) in CCSD(T) (on the 1 that gave a value). No scored case had Rh or Ir.", "enthalpy_at_25_°C_eV": {"CCSD(T)": -0.32, "ωB97M-V": -0.7, "ωB97M(2)": -0.2}}}, "doses": [{"dose": "TiCl4", "sum": "TiCl4(g) + 1/2 Si* → TiCl3* + 1/2 SiCl2(g)", "steps": [{"step": "TiCl4(g) → TiCl4*", "rev-vdW-DF2": [-2.75, 0.0, 3.8, 3.7, 3.7], "r²SCAN+rVV10": [-2.92, 0.0, 3.8, 3.7, 3.7], "optB88-vdW": [-2.77, 0.0, 3.8, 3.7, 3.7], "RPBE": [-1.37, 0.0, 3.8, 3.7, 3.7]}, {"step": "TiCl4* → TiCl3* + Cl*, with no saddle by assumption", "note": "Many starts of TiCl4* fell apart as they relaxed on the learned potential PET-MAD, so the simulation lets it split and rejoin with no saddle, beside any path that has one. DFT didn't test that.", "reaction_energy_eV": {"rev-vdW-DF2": -2.29, "r²SCAN+rVV10": -2.37, "optB88-vdW": -2.17, "RPBE": -1.97}}, {"step": "Cl* + Si* → SiCl*", "times": "1/2", "rev-vdW-DF2": [1.47, 1.53, -2.9, -0.1, 1.9], "r²SCAN+rVV10": [1.6, 1.68, -4.5, -1.4, 0.8], "optB88-vdW": [1.46, 1.49, -2.5, 0.3, 2.2], "RPBE": [1.27, 1.33, -0.8, 1.6, 3.4], "bonds_at_the_saddle": "Si–Cl 2.59 Å", "log10_prefactor": 13.3}, {"step": "SiCl* + Cl* → SiCl2*", "times": "1/2", "rev-vdW-DF2": [0.86, 1.5, -3.2, -0.4, 1.5], "r²SCAN+rVV10": [0.87, 1.5, -3.3, -0.5, 1.5], "optB88-vdW": [0.82, 1.42, -2.3, 0.3, 2.1], "RPBE": [0.66, 1.11, 0.9, 3.0, 4.5], "bonds_at_the_saddle": "Si–Cl 3.13 Å", "log10_prefactor": 12.7}, {"step": "SiCl2* → SiCl2(g)", "times": "1/2", "rev-vdW-DF2": [3.59, 3.59, -19.8, -13.3, -8.8], "r²SCAN+rVV10": [3.9, 3.9, -23.1, -16.0, -11.1], "optB88-vdW": [3.53, 3.53, -19.1, -12.8, -8.3], "RPBE": [2.58, 2.58, -9.0, -4.4, -1.2], "log10_prefactor": 18.3}]}, {"dose": "SiH4", "sum": "TiCl3* + 11/2 SiH4(g) → TiSi2(s) + 3 SiH3Cl(g) + 13/2 H2(g) + 1/2 Si*", "steps": [{"step": "TiCl3* → TiCl2* + Cl*", "rev-vdW-DF2": [-0.57, 0.37, 8.7, 9.4, 9.8], "r²SCAN+rVV10": [-0.56, 0.42, 8.2, 8.9, 9.5], "optB88-vdW": [-0.53, 0.37, 8.7, 9.4, 9.8], "RPBE": [-0.45, 0.43, 8.0, 8.8, 9.4], "bonds_at_the_saddle": "Ti–Cl 2.91 Å", "log10_prefactor": 12.6}, {"step": "TiCl2* → TiCl* + Cl*", "rev-vdW-DF2": [-0.51, 0.35, 9.0, 9.6, 10.1], "r²SCAN+rVV10": [-0.51, 0.39, 8.6, 9.3, 9.8], "optB88-vdW": [-0.47, 0.33, 9.1, 9.7, 10.2], "RPBE": [-0.37, 0.38, 8.7, 9.4, 9.8], "bonds_at_the_saddle": "Ti–Cl 2.83 Å", "log10_prefactor": 12.7}, {"step": "SiH4(g) → SiH4*", "times": "11/2", "rev-vdW-DF2": [-2.4, 0.0, 5.2, 5.1, 5.1], "r²SCAN+rVV10": [-2.57, 0.0, 5.2, 5.1, 5.1], "optB88-vdW": [-2.27, 0.0, 5.2, 5.1, 5.1], "RPBE": [-1.66, 0.0, 5.2, 5.1, 5.1]}, {"step": "TiCl* → Ti* + Cl*", "rev-vdW-DF2": [-0.4, 0.46, 7.8, 8.6, 9.2], "r²SCAN+rVV10": [-0.39, 0.51, 7.3, 8.2, 8.9], "optB88-vdW": [-0.36, 0.46, 7.8, 8.6, 9.2], "RPBE": [-0.2, 0.54, 7.0, 8.0, 8.7], "bonds_at_the_saddle": "Ti–Cl 2.94 Å", "log10_prefactor": 12.7}, {"step": "SiH4* → SiH3* + H*, with no saddle by assumption", "times": "11/2", "note": "Many starts of SiH4* fell apart as they relaxed on the learned potential PET-MAD, so the simulation lets it split and rejoin with no saddle, beside any path that has one. DFT didn't test that.", "reaction_energy_eV": {"rev-vdW-DF2": -1.04, "r²SCAN+rVV10": -1.08, "optB88-vdW": -1.04, "RPBE": -0.99}}, {"step": "SiH3* → SiH2* + H*", "times": "5/2", "rev-vdW-DF2": [-0.64, 0.56, 7.4, 8.4, 9.1], "r²SCAN+rVV10": [-0.66, 0.68, 6.1, 7.3, 8.2], "optB88-vdW": [-0.6, 0.59, 7.2, 8.2, 8.9], "RPBE": [-0.5, 0.75, 5.5, 6.8, 7.7], "bonds_at_the_saddle": "Si–H 2.02 Å", "log10_prefactor": 13.4}, {"step": "SiH2* → SiH* + H*", "times": "5/2", "rev-vdW-DF2": [-0.86, 0.38, 9.8, 10.5, 10.9], "r²SCAN+rVV10": [-0.9, 0.35, 10.1, 10.7, 11.1], "optB88-vdW": [-0.84, 0.41, 9.5, 10.2, 10.7], "RPBE": [-0.8, 0.33, 10.3, 10.9, 11.3], "bonds_at_the_saddle": "Si–H 2.12 Å", "log10_prefactor": 13.8}, {"step": "SiH3* + Cl* → SiH3Cl*", "times": "3", "note": "Its lowest proposed path only rose, with no saddle, so the barrier is a lower bound for that path.", "rev-vdW-DF2": [1.53, 1.56, -3.3, -0.4, 1.6], "r²SCAN+rVV10": [1.57, 1.64, -4.2, -1.1, 1.0], "optB88-vdW": [1.52, 1.53, -3.0, -0.2, 1.8], "RPBE": [1.34, 1.37, -1.3, 1.3, 3.0], "log10_prefactor": 13.3}, {"step": "SiH3Cl* → SiH3Cl(g)", "times": "3", "rev-vdW-DF2": [2.65, 2.65, -10.9, -6.1, -2.8], "r²SCAN+rVV10": [2.79, 2.79, -12.5, -7.4, -3.8], "optB88-vdW": [2.54, 2.54, -9.8, -5.2, -2.0], "RPBE": [1.71, 1.71, -0.9, 2.2, 4.3], "log10_prefactor": 17.2}, {"step": "SiH* → Si* + H*", "times": "5/2", "rev-vdW-DF2": [-0.9, 0.25, 10.6, 11.0, 11.3], "r²SCAN+rVV10": [-0.99, 0.23, 10.7, 11.1, 11.4], "optB88-vdW": [-0.88, 0.27, 10.3, 10.7, 11.1], "RPBE": [-0.83, 0.26, 10.5, 10.9, 11.2], "bonds_at_the_saddle": "Si–H 2.11 Å", "log10_prefactor": 13.2}, {"step": "2 H* → H2*", "times": "13/2", "rev-vdW-DF2": [2.3, 2.41, -12.1, -7.6, -4.4], "r²SCAN+rVV10": [2.49, 2.59, -14.1, -9.2, -5.8], "optB88-vdW": [2.28, 2.4, -12.1, -7.5, -4.4], "RPBE": [2.16, 2.29, -10.9, -6.5, -3.5], "bonds_at_the_saddle": "H–H 0.84 Å", "log10_prefactor": 13.6}, {"step": "H2* → H2(g)", "times": "13/2", "rev-vdW-DF2": [0.38, 0.38, 10.9, 11.4, 11.8], "r²SCAN+rVV10": [0.42, 0.42, 10.5, 11.1, 11.5], "optB88-vdW": [0.36, 0.36, 11.2, 11.7, 12.0], "RPBE": [0.17, 0.17, 13.0, 13.1, 13.1], "log10_prefactor": 14.8}, {"step": "Ti* → Ti(s)", "reaction_energy_eV": {"rev-vdW-DF2": 0.0, "r²SCAN+rVV10": -0.03, "optB88-vdW": -0.03, "RPBE": 0.03}}, {"step": "1/2 Ti(s) + Si* → 1/2 TiSi2(s)", "times": "2", "reaction_energy_eV": {"rev-vdW-DF2": -0.57, "r²SCAN+rVV10": -0.64, "optB88-vdW": -0.48, "RPBE": -0.68}}]}]}, "competing_reactions": {"fastest_steps_of_each_reactant_and_ligand": {"TiCl4*": [{"step": "TiCl4* → TiCl3* + Cl*", "rev-vdW-DF2": [-2.29, 0.05, 12.1, 12.1, 12.2], "r²SCAN+rVV10": [-2.37, 0.09, 11.6, 11.8, 11.9], "optB88-vdW": [-2.17, 0.1, 11.5, 11.6, 11.8], "RPBE": [-1.97, 0.12, 11.3, 11.6, 11.7], "bonds_at_the_saddle": "Ti–Cl 2.54 Å", "log10_prefactor": 12.6}, {"step": "TiCl4* + Si* → TiCl3* + SiCl*", "note": "Its top isn't a converged saddle, but is held where a learned potential's was.", "rev-vdW-DF2": [-0.82, 0.6, 6.6, 7.7, 8.5], "r²SCAN+rVV10": [-0.77, 0.75, 5.0, 6.4, 7.3], "optB88-vdW": [-0.72, 0.67, 5.8, 7.1, 8.0], "RPBE": [-0.7, 0.71, 5.5, 6.8, 7.7], "log10_prefactor": 13.0}, {"step": "TiCl4* + SiH3* → TiCl3* + SiH3Cl*", "rev-vdW-DF2": [-0.76, 0.63, 6.0, 7.2, 8.0], "r²SCAN+rVV10": [-0.8, 0.68, 5.5, 6.8, 7.7], "optB88-vdW": [-0.66, 0.65, 5.8, 7.0, 7.9], "RPBE": [-0.63, 0.81, 4.1, 5.6, 6.7], "bonds_at_the_saddle": "Ti–Cl 3.75 Å, Cl–Si 2.47 Å", "log10_prefactor": 12.8}, {"step": "TiCl4* → TiCl4(g)", "rev-vdW-DF2": [2.75, 2.75, -11.5, -6.6, -3.2], "r²SCAN+rVV10": [2.92, 2.92, -13.4, -8.1, -4.5], "optB88-vdW": [2.77, 2.77, -11.8, -6.8, -3.4], "RPBE": [1.37, 1.37, 3.1, 5.5, 7.1], "log10_prefactor": 17.6}], "SiH4*": [{"step": "SiH4* → SiH3* + H*, with no saddle by assumption", "values": "as above"}, {"step": "SiH4* → SiH3* + H*", "rev-vdW-DF2": [-1.04, 0.42, 9.0, 9.7, 10.3], "r²SCAN+rVV10": [-1.08, 0.48, 8.3, 9.2, 9.8], "optB88-vdW": [-1.04, 0.43, 8.9, 9.6, 10.2], "RPBE": [-0.99, 0.48, 8.4, 9.2, 9.8], "bonds_at_the_saddle": "Si–H 2.81 Å", "log10_prefactor": 13.4}, {"step": "SiH4* → SiH4(g)", "rev-vdW-DF2": [2.4, 2.4, -8.9, -4.5, -1.4], "r²SCAN+rVV10": [2.57, 2.57, -10.7, -6.0, -2.7], "optB88-vdW": [2.27, 2.27, -7.5, -3.3, -0.4], "RPBE": [1.66, 1.66, -0.9, 2.1, 4.2], "log10_prefactor": 16.6}], "H2*": [{"step": "H2* → 2 H*", "rev-vdW-DF2": [-2.3, 0.1, 11.6, 11.7, 11.8], "r²SCAN+rVV10": [-2.49, 0.1, 11.6, 11.8, 11.9], "optB88-vdW": [-2.28, 0.12, 11.4, 11.6, 11.7], "RPBE": [-2.16, 0.12, 11.4, 11.6, 11.7], "bonds_at_the_saddle": "H–H 0.84 Å", "log10_prefactor": 12.7}, {"step": "H2* → H2(g)", "values": "as above"}, {"step": "H2* + Cl* → HCl* + H*", "note": "Its top isn't a converged saddle, but is held where a learned potential's was.", "rev-vdW-DF2": [1.39, 1.59, -3.3, -0.6, 1.4], "r²SCAN+rVV10": [1.4, 1.61, -3.5, -0.7, 1.2], "optB88-vdW": [1.4, 1.6, -3.5, -0.7, 1.3], "RPBE": [1.17, 1.42, -1.5, 1.0, 2.7], "log10_prefactor": 13.4}]}, "the_precursor_alone": {"about": "One dose and purge of the precursor on the clean face at 400 °C, in rev-vdW-DF2's simulation.", "gases_given_off_less_taken_up_per_nm2": {"TiCl3(g)": 21, "TiCl4(g)": -18}, "left_on_each_nm2": {"SiCl2*": 1.3, "Si*": 0.49, "Cl*": 0.051}, "doubt": "For its gases to leave at 400 °C, the model's crowding has to weaken their binding: TiCl3's by at least 1.8 eV. On a real face they may stay, or react in another way.", "one_of_its_routes": "1/21 Ti5Si3(s) + TiCl4(g) → 26/21 TiCl3(g) + 1/7 SiCl2*", "steps": [{"step": "TiCl4(g) → TiCl4*", "values": "as above"}, {"step": "TiCl4* → TiCl3* + Cl*, with no saddle by assumption", "values": "as above"}, {"step": "TiCl3* → TiCl3(g)", "times": "26/21", "rev-vdW-DF2": [4.34, 4.34, -27.5, -19.6, -14.1], "r²SCAN+rVV10": [4.35, 4.35, -27.6, -19.7, -14.2], "optB88-vdW": [4.25, 4.25, -26.5, -18.8, -13.4], "RPBE": [2.93, 2.93, -12.5, -7.3, -3.6], "log10_prefactor": 18.5}, {"step": "TiCl2* + Cl* → TiCl3*", "times": "5/21", "rev-vdW-DF2": [0.57, 0.94, 3.1, 4.8, 6.0], "r²SCAN+rVV10": [0.56, 0.98, 2.7, 4.5, 5.8], "optB88-vdW": [0.53, 0.9, 3.5, 5.2, 6.4], "RPBE": [0.45, 0.88, 3.7, 5.4, 6.5], "bonds_at_the_saddle": "Ti–Cl 2.91 Å", "log10_prefactor": 13.1}, {"step": "SiCl* + Cl* → SiCl2*", "times": "1/7", "values": "as above"}, {"step": "1/2 TiSi2(s) → 1/2 Ti(s) + Si*", "times": "10/21", "reaction_energy_eV": {"rev-vdW-DF2": 0.57, "r²SCAN+rVV10": 0.64, "optB88-vdW": 0.48, "RPBE": 0.68}}, {"step": "Ti(s) → Ti*", "times": "5/21", "reaction_energy_eV": {"rev-vdW-DF2": 0.0, "r²SCAN+rVV10": 0.03, "optB88-vdW": 0.03, "RPBE": -0.03}}, {"step": "Ti* + Cl* → TiCl*", "times": "5/21", "rev-vdW-DF2": [0.4, 0.86, 4.0, 5.6, 6.7], "r²SCAN+rVV10": [0.39, 0.9, 3.6, 5.3, 6.5], "optB88-vdW": [0.36, 0.82, 4.5, 6.0, 7.1], "RPBE": [0.2, 0.74, 5.3, 6.7, 7.6], "bonds_at_the_saddle": "Ti–Cl 2.94 Å", "log10_prefactor": 13.2}, {"step": "TiCl* + Cl* → TiCl2*", "times": "5/21", "rev-vdW-DF2": [0.51, 0.85, 4.0, 5.6, 6.7], "r²SCAN+rVV10": [0.51, 0.89, 3.6, 5.3, 6.4], "optB88-vdW": [0.47, 0.8, 4.6, 6.1, 7.1], "RPBE": [0.37, 0.74, 5.2, 6.6, 7.5], "bonds_at_the_saddle": "Ti–Cl 2.83 Å", "log10_prefactor": 13.1}, {"step": "Cl* + Si* → SiCl*", "times": "1/7", "values": "as above"}, {"step": "1/7 Ti5Si3(s) + Si* → 5/7 TiSi2(s)", "times": "1/3", "reaction_energy_eV": {"rev-vdW-DF2": -0.04, "r²SCAN+rVV10": -0.05, "optB88-vdW": 0.05, "RPBE": -0.16}}]}, "by_thermodynamics": {"about": "Each reactant's most favourable overall reaction by itself or with the film, whatever its rate, among the calculated solids and this network's gases, by rev-vdW-DF2's free energy at 300 °C.", "TiCl4": {"reaction": "4/5 Ti5Si3(s) + TiCl4(g) → 3/5 Ti5Si4(s) + 2 TiCl2(s)", "electronic energy, and free energy at 200, 300 and 400 °C with each gas at 1 bar, in eV": {"rev-vdW-DF2": [-1.48, -0.27, -0.03, 0.2], "r²SCAN+rVV10": [-1.61, -0.4, -0.16, 0.07], "optB88-vdW": [-1.72, -0.5, -0.27, -0.03], "RPBE": [0.61, 1.83, 2.06, 2.3]}, "agreement": "The functionals disagree on the sign at 300 °C, where they differ by up to 2.33 eV, or 370% of its mean size."}, "SiH4": {"reaction": "13/5 Ti5Si3(s) + SiH4(g) → 11/5 Ti5Si4(s) + 2 TiH2(s)", "electronic energy, and free energy at 200, 300 and 400 °C with each gas at 1 bar, in eV": {"rev-vdW-DF2": [-3.05, -1.99, -1.78, -1.58], "r²SCAN+rVV10": [-3.14, -2.07, -1.87, -1.66], "optB88-vdW": [-3.02, -1.95, -1.75, -1.54], "RPBE": [-1.92, -0.85, -0.65, -0.44]}, "agreement": "The functionals agree on the sign at 300 °C, where they differ by up to 1.22 eV, or 81% of its mean size."}, "H2": "none"}, "decomposition_in_the_gas": {"method": "Single points in Gaussian bases in our DFT code, on PBE0-D3(BJ) structures, for the single steps that a search with the learned potential OrbMol-v2 found likeliest. Saddles have transition-state theory's rates, and bonds that break without one a ceiling, from rejoining at every collision. The rates are for 10 Pa of the vapour in 100 Pa of N2, and are forward ones alone, so less is lost where the products rejoin. Surfaces, chains and routes of several steps aren't counted, and can be far faster. Against 5 measured rates of silanes' and aluminium alkyls' eliminations at high pressure, the rates were off by a mean factor of 18.1 in ωB97M-V, 19.8 in PBE0-D3(BJ) and 86.0 in r²SCAN-D4. As free-energy barriers, in ωB97M-V, 8 differences between them of over 0.2 eV (0.68 on average) were 29% off, and 100% had the right sign. So ωB97M-V missed our pass mark (tenfold, with differences under 50% off and 85% right in sign). No transition metal's rate was checked, nor the slowing at low pressure. These rates aren't in the simulation.", "TiCl4": {"fastest_at_400_°C": "TiCl4 → TiCl3 + Cl", "log10 of a ceiling on the calculated channels' forward rate per second at 200, 300 and 400 °C": {"ωB97M-V": [-22.1, -15.8, -11.4], "PBE0-D3(BJ)": [-23.9, -17.2, -12.6], "r²SCAN-D4": [-27.6, -20.2, -15.1], "ωB97M(2)": [-24.8, -17.9, -13.2], "CCSD(T)": [-24.4, -17.6, -13.0]}}, "SiH4": {"fastest_at_400_°C": "SiH4 → SiH2 + H2", "doubts": ["This molecule is one of the check's. At 837 °C and high pressure, ωB97M-V's rate for single molecules is 7.4 times too slow."], "log10 of the calculated channels' forward rate per second at 200, 300 and 400 °C": {"ωB97M-V": [-13.9, -9.4, -6.3], "PBE0-D3(BJ)": [-14.8, -10.2, -6.9], "r²SCAN-D4": [-15.2, -10.5, -7.2], "ωB97M(2)": [-14.9, -10.2, -7.0], "CCSD(T)": [-14.4, -9.8, -6.7]}}, "H2": {"fastest_at_400_°C": "H2 → 2 H", "log10 of a ceiling on the calculated channels' forward rate per second at 200, 300 and 400 °C": {"ωB97M-V": [-39.8, -31.6, -25.8], "PBE0-D3(BJ)": [-38.0, -30.1, -24.5], "r²SCAN-D4": [-39.4, -31.3, -25.6], "ωB97M(2)": [-39.8, -31.6, -25.8], "CCSD(T)": [-40.2, -31.9, -26.1]}}}}, "simulated_growth": {"about": "Simulated every 25 °C. Growth is the metal's atoms a nm² in the last cycle, and counts from 0.15. That deposit may then still be changing, by tenfold or more. What one reactant deposits otherwise is named at about that share, and etching is a net loss of the metal. Such rates assume an endless supply of gas. Self-limited growth needn't be saturated, since the cycle may clear the residues that stop a reactant by itself. A window is where growth is self-limited, the metal's share of the deposit is within 9 at.% of the film's, the precursor doesn't go on depositing with its residues, and no foreign solid is named. One is named only if it's favoured at the end of every dose (in unlimited growth, of the precursor's), among the elements and the incomplete set of compounds, nearly all binary, that were calculated. The face also has to hold over one atom a nm² of each of its foreign elements, even if only in whole ligands, so a solid may be favoured within a window too. Of several, the one that gains most for each of its atoms is named, though another may be more stable. Wherever growth passed those tests as self-limited, up to five cycles were also run with the precursor's dose 100 times as long, and likewise with that of any co-reactant with Al or Zn. The precursor's part of a deposit is its metal, and that co-reactant's is all the rest. Unless that part was then under 4.5 atoms a nm², or under 7.5 times the usual growth, whole runs followed with the dose 10 and 100 times as long, and one that swings gives its mean. A rise from one length to the next is steep if each usual dose's length adds over 0.15 atoms a nm², and over a quarter of the usual growth. Growth doesn't count as self-limited where that part passes 45 atoms a nm² (80 for the precursor on a metal, with a co-reactant of Si or B, or with one of Al or Zn where the precursor alone deposits under 0.15) with or after a steep rise, even if it then levels off. Where the hundredfold dose gave under 45, but over 13.5 and over 22.5 times the usual growth, a dose 1,000 times as long was run too, which counts only if its own rise is steep. All those runs start from the clean face, which a longer dose can poison sooner, so a rise can be missed. The amounts are given up to 400 °C, and not for the further runs. All four functionals put every checked deposition from a halide, a carbonyl or RuO4 too far uphill, by about half of its enthalpy's mean size, so a lack of growth, or etching, may be false even where they agree.", "doubt": "That rate is an upper bound, and the pressure can be several powers of ten off, so any etching, onset or end of growth there is unsure. Up to 400 °C the film is etched as TiCl3 in only some functionals (325 to 400 °C in RPBE), so that may be their error.", "rev-vdW-DF2": {"outcomes": {"50 to 75 °C": "no growth of Ti5Si3, with solid TiCl3 favoured", "100 °C": "no growth of Ti5Si3", "125 °C": "no growth of Ti5Si3, with solid TiH2 favoured", "150 to 200 °C": "no growth of Ti5Si3", "225 to 500 °C": "self-limited growth, off the film's composition", "525 °C": "etching", "550 to 650 °C": "etching; a dose converts or removes nearly all of the main solid within reach, so the amounts may depend on that assumed depth"}, "°C": [100, 150, 250, 300, 350, 400], "Ti in a cycle": [0, 0], "Si in a cycle": [0, 0.0086, 0.17, 5.1, 5.9, 5.7, 5.8], "Ti from the precursor alone": [0, 0, 0, -0.013, -0.02, "etches all within reach", "etches all within reach"], "at_200_°C_where_the_cycles_give_no_growth": {"left_on_each_nm2": {"SiH4*": 4.9, "H*": 4.8, "TiCl3*": 2.8, "Si*": 1.0}, "most_limiting_step": "SiH3* + Cl* → SiH3Cl*, in the dose and purge of SiH4. Its barrier on the bare face is 1.56 eV. Made ten times faster both ways, it raises the growth a few cycles later from 0.092 to 0.18, the most of 13 tried that pile up no residue."}}, "r²SCAN+rVV10": {"outcomes": {"50 °C": "no growth of Ti5Si3", "75 to 100 °C": "no growth of Ti5Si3, with solid TiCl3 favoured", "125 to 150 °C": "no growth of Ti5Si3, with solid TiH2 favoured", "175 to 250 °C": "no growth of Ti5Si3", "275 °C": "self-limited growth, off the film's composition; a dose converts or removes nearly all of the main solid within reach, so the amounts may depend on that assumed depth", "300 to 475 °C": "self-limited growth, off the film's composition", "500 °C": "etching", "525 to 625 °C": "etching; a dose converts or removes nearly all of the main solid within reach, so the amounts may depend on that assumed depth", "650 °C": "the equations couldn't be integrated"}, "°C": [100, 150, 250, 300, 350, 400], "Ti in a cycle": [0, 0, 0, 0.087, 2.7], "Si in a cycle": [0, 0, 0.011, 0.087, 5.8, 5.4], "Ti from the precursor alone": [0, 0, 0, -0.02, -0.042, "etches all within reach", "etches all within reach"], "still_changing_in_the_last_cycle": "200 °C", "at_250_°C_where_the_cycles_give_no_growth": {"most_limiting_step": "SiH3* + Cl* → SiH3Cl*, in the dose and purge of SiH4. Its barrier on the bare face is 1.64 eV. Made ten times faster both ways, it raises the growth a few cycles later from 0.087 to 0.62, the most of 12 tried that pile up no residue."}}, "optB88-vdW": {"outcomes": {"50 to 75 °C": "no growth of Ti5Si3, with solid TiCl3 favoured", "100 to 125 °C": "no growth of Ti5Si3, with solid TiH2 favoured", "150 to 200 °C": "no growth of Ti5Si3", "225 to 250 °C": "self-limited growth, off the film's composition; a dose converts or removes nearly all of the main solid within reach, so the amounts may depend on that assumed depth", "275 to 475 °C": "self-limited growth, off the film's composition", "500 to 650 °C": "etching; a dose converts or removes nearly all of the main solid within reach, so the amounts may depend on that assumed depth"}, "°C": [100, 150, 250, 300, 350, 400], "Ti in a cycle": [0, 0, 0.074, 2.5, 2.8, 2.5], "Si in a cycle": [0, 0, 0.075, 2.5, 5.7, 5.5], "Ti from the precursor alone": [0, 0, 0, -0.046, -0.039, "etches all within reach", "etches all within reach"], "at_200_°C_where_the_cycles_give_no_growth": {"left_on_each_nm2": {"H*": 4.3, "SiH4*": 4.2, "TiCl3*": 2.8, "Si*": 2.0}, "most_limiting_step": "SiH3* + Cl* → SiH3Cl*, in the dose and purge of SiH4. Its barrier on the bare face is 1.53 eV. Made ten times faster both ways, it raises the growth a few cycles later from 0.075 to 0.17, the most of 11 tried that pile up no residue."}}, "RPBE": {"outcomes": {"50 to 175 °C": "no growth of Ti5Si3", "225 °C": "no growth of Ti5Si3", "250 to 300 °C": "self-limited growth, off the film's composition", "325 to 350 °C": "etching", "375 to 425 °C": "etching; a dose converts or removes nearly all of the main solid within reach, so the amounts may depend on that assumed depth", "450 °C": "the equations couldn't be integrated", "475 to 650 °C": "etching; a dose converts or removes nearly all of the main solid within reach, so the amounts may depend on that assumed depth"}, "°C": [100, 150, 250, 300, 350, 400], "Ti in a cycle": [0, 0, 0.3, 0.39, 0.17, -1.7, -9.4], "Si in a cycle": [0, 0, 0.24, 0.77, 0.34, -1.0, -5.6], "Ti from the precursor alone": [0, 0, -0.03, "etches all within reach", "etches all within reach", "etches all within reach", "etches all within reach"], "at_175_°C_where_the_cycles_give_no_growth": {"left_on_each_nm2": {"H*": 4.1, "TiCl3*": 2.6, "SiH3*": 0.65, "SiH4*": 0.56}, "most_limiting_step": "2 H* → H2*, in the dose and purge of H2. Its barrier on the bare face is 2.29 eV. Made ten times faster both ways, it raises the growth a few cycles later from 0.022 to 0.22, the most of 9 tried that pile up no residue."}}, "rev-vdW-DF2, if every adsorbate crowds every other": {"50 to 200 °C": "no growth of Ti5Si3", "225 to 525 °C": "self-limited growth, off the film's composition", "550 to 650 °C": "etching; a dose converts or removes nearly all of the main solid within reach, so the amounts may depend on that assumed depth"}, "rev-vdW-DF2, if a metal atom can join or leave the film with one halogen, as at a kink": {"50 to 100 °C": "no growth of Ti5Si3", "125 °C": "no growth of Ti5Si3, with solid TiH2 favoured", "150 to 175 °C": "no growth of Ti5Si3", "200 to 500 °C": "self-limited growth, off the film's composition", "525 °C": "etching", "550 to 650 °C": "etching; a dose converts or removes nearly all of the main solid within reach, so the amounts may depend on that assumed depth"}}, "one_simulated_cycle": {"about": "Cycle 4 of rev-vdW-DF2's simulation at 325 °C, on each nm². Only the largest amounts are given.", "doses": [{"dose": "TiCl4", "gases_given_off_less_taken_up": {"TiCl4(g)": -3.1, "SiCl2(g)": 2.1, "SiH2Cl2(g)": 0.2, "TiCl3(g)": 0.14, "SiHCl3(g)": 0.015}, "left_after_its_purge": {"Si*": 13, "TiCl3*": 2.8, "H*": 2.1, "SiCl2*": 0.72, "Cl*": 0.18}, "change_in_solids": {"TiSi2(s)": 0.12}}, {"dose": "SiH4", "gases_given_off_less_taken_up": {"H2(g)": 20, "SiH4(g)": -15, "SiH3Cl(g)": 6.4, "SiH2Cl2(g)": 0.29, "SiCl2(g)": 0.066, "TiCl4(g)": 0.018}, "left_after_its_purge": {"Si*": 17, "Cl*": 2.8, "H*": 2.3}, "change_in_solids": {"TiSi2(s)": 2.8}}, {"dose": "H2", "gases_given_off_less_taken_up": {"H2(g)": -0.15}, "left_after_its_purge": {"Si*": 17, "Cl*": 2.8, "H*": 2.6}, "change_in_solids": {}}]}, "simulated_window_up_to_400_°C": {"rev-vdW-DF2": "none", "r²SCAN+rVV10": "none", "optB88-vdW": "none", "RPBE": "200 °C", "agreement": "The functionals disagree on whether there is one.", "rev-vdW-DF2, if every adsorbate crowds every other": "none", "rev-vdW-DF2, if a metal atom can join or leave the film with one halogen, as at a kink": "none", "self-limited growth, without the window's other conditions": {"rev-vdW-DF2": "225 to 400 °C", "r²SCAN+rVV10": "275 to 400 °C", "optB88-vdW": "225 to 400 °C", "RPBE": "200 and 250 to 300 °C"}}}